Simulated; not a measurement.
{"formula": "SrCaAu10", "space_group": "Pmmm", "property": "optical response and colour of a metal", "method": {"name": "r²SCAN", "program": "dft", "known_error": "In our tests on 21 metals, its reflectance near 633 nm missed the measured one by 4 percentage points in the median, but by 19 to 28 in copper, TiN and AuAl₂, and in an earlier test by 38 in VN."}, "notes": ["The spectrum is that of independent particles, without local fields or spin–orbit coupling. The free electrons' damping isn't calculated, but taken as 0.1 eV. The transitions between bands are smeared by 0.1 eV, and their lifetimes, which would smooth peaks and dips, are left out.", "A reflectance is a flat surface's at normal incidence, and the colour is that of its mirror reflection in daylight. They and ε are means over polarisations. The film is free-standing and has that mean ε, and the sunlight is AM1.5G. The sphere is far smaller than the wavelength, and a value for a range is a mean over photon energy. The dip is the lowest clear local minimum from 390 to 750 nm, and its place is only rough.", "r²SCAN puts the filled d bands of Au too high, so any transitions from them begin too low, in a true metal by some tenths of an eV.", "The lowest plasmon is taken as the first energy at which ε₁ rises through zero with an ε₂ under 2, or under 5 if that zero is sharp."], "values": {"unscreened_plasma_energy_of_free_electrons_eV": 6.0, "least_unscreened_plasma_energy_over_polarisations_eV": 4.83, "polarisation_of_plasmon_and_onset": "along a", "lowest_plasmon_eV": null, "interband_onset_eV": null, "reflectance_percent": {"450 nm": 49, "550 nm": 59, "633 nm": 66, "650 nm": 64}, "permittivity_at_633_nm": {"ε1": -4.8, "ε2": 13}, "dip_in_reflectance": {"wavelength_nm": 690, "reflectance_percent": 61}, "interband_ε2": {"0.5 eV": 50, "0.75 eV": 16, "1 eV": 11, "1.25 eV": 8.7, "1.5 eV": 8.3, "2 eV": 13, "3 eV": 6.5, "5 eV": 4.9}, "plasmonic_quality_−ε1/ε2_at_633_nm": 0.36, "colour_CIELAB": {"L*": 81, "a*": 7, "b*": 10, "C*": 13}, "sunlight_absorbed_by_an_opaque_piece_percent": 32, "daylight_through_a_10_nm_film_percent": 40, "width_of_hyperbolic_range_eV": 0.0, "absorption_of_a_small_sphere_in_water_um2_per_um3": {"400 to 700 nm": 27, "700 to 1350 nm": 6.4}, "mean_interband_ε2_from_800_to_2500_nm": 15}, "structure": {"cell": {"a": 4.64, "b": 5.595, "c": 9.698}, "sites": [["Sr", "1a", 0, 0, 0], ["Ca", "1g", 0, 0.5, 0.5], ["Au", "1d", 0.5, 0, 0.5], ["Au", "1f", 0.5, 0.5, 0], ["Au", "2q", 0, 0, 0.3385], ["Au", "2r", 0, 0.5, 0.1743], ["Au", "4v", 0.5, 0.2498, 0.2506]], "relaxed_in": "r²SCAN", "starting_structure": "a calculated one from the Alexandria database"}, "ground_state": {"method": "r²SCAN", "program": "dft", "energy_above_hull_meV_per_atom": 3, "magnetic_order": "none"}, "notes_on_the_results": {"notes": ["The free electrons' plasma energy is 6.00 eV (7.7 along a, 5.0 along b and 4.8 along c). The plasmon is given for light polarised along a, where the crystal conducts best. That polarisation's ε₁ first rises through zero at 6.46 eV, but with an ε₂ of 2.9 that is too damped to count as a plasmon. With such a loss a zero counts only if its width is under a fifth of its energy, and this one's width is more than that energy. That polarisation has no plasmon up to 23 eV.", "Up to 8 eV, the mean ε₂ of the transitions between bands has a local peak of 13 at 2.0 eV. For light polarised along a, the ε₂ of the transitions between bands is already over 1 at 0.3 eV, the lowest energy that is looked at, so no onset is given.", "At 633 nm, by axis, ε is −12 + 2.5i along a, −1.5 + 19i along b and −0.55 + 19i along c. Depending on the polarisation, it reflects 90% along a, 54% along b and 53% along c, a contrast of 37 points.", "Between 0.5 and 5 eV, a small sphere of it in water absorbs with its most prominent peak at 2.27 eV, where its cross-section for each volume is 39 μm² per μm³ and ε is −3.9 + 3.4i for the polarisation that absorbs most. By 5 eV that cross-section has risen further, to 78. The sphere's plasmon needs ε₁ near −3.5 and a small ε₂.", "From 3.90 eV to 4.88 eV, ε₁ is negative for one polarisation and positive for another, and that is the widest of several such stretches. But to count as hyperbolic it has to be larger in size than ε₂ in both, and no such range is 0.05 eV wide. Within that stretch it comes nearest at 4.68 eV, where ε is −0.92 + 4.2i along a, 0.28 + 5.7i along b and 0.07 + 5.7i along c."]}, "run_times": {"this_property": ["r²SCAN single point with independent-particle optics (12 atoms, 252 k-points, 126-point k-mesh for the optics, 190 bands, k·p interpolation between the k-points): 2.5 min on 4 vCPUs (AMD EPYC)."]}}